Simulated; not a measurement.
{"formula": "La6SbTe5", "space_group": "C2/m", "property": "plasma frequency and Fermi velocity", "method": {"name": "r²SCAN+rVV10", "program": "The DFT code and BoltzTraP2 26.3.1", "known_error": "In our tests on 28 metals, its plasma frequencies missed the measured ones by 13% in the median and were mostly too high, most of all in the magnets Fe and FeSn, at 1.7 and 2.6 times the measured."}, "notes": ["The sums over the Fermi surface are at 300 K, without spin–orbit coupling. The plasma frequency is Drude's, unscreened. All electrons are taken to have one mean free path λ, which isn't calculated. Correlations that make electrons heavier are left out."], "caution": "Some of these results are doubtful; see the notes after them.", "values": {"plasma_frequency_eV": 4.27, "rms_fermi_velocity_1e5_m_per_s": 6.22, "resistivity_times_mean_free_path_1e-16_ohm_m2": 17.6, "lowest_plasma_frequency_eV": 4.2, "highest_plasma_frequency_eV": 4.37, "resistivity_times_mean_free_path_along_best_axis_1e-16_ohm_m2": 17.0, "resistivity_times_mean_free_path_along_worst_axis_1e-16_ohm_m2": 18.1}, "structure": {"cell": {"a": 7.932, "b": 13.741, "c": 7.924, "beta": 109.5}, "sites": [["La", "4i", 0.2464, 0, 0.7524], ["La", "8j", 0.2466, 0.1643, 0.2464], ["Sb", "2a", 0, 0, 0], ["Te", "2d", 0, 0.5, 0.5], ["Te", "4g", 0, 0.3334, 0], ["Te", "4h", 0, 0.1682, 0.5]], "relaxed_in": "r²SCAN+rVV10", "starting_structure": "a calculated one from the Alexandria database"}, "ground_state": {"method": "r²SCAN+rVV10", "program": "dft", "energy_above_hull_meV_per_atom": 0, "magnetic_order": "none"}, "notes_on_the_results": {"notes": ["The plasma frequency is 4.37 eV at 7° from the normal to the bc plane, 4.23 along b and 4.20 at 7° from c, with a root mean square of 4.27. On their own k-mesh, these sums have 0.61 states per eV and atom at the Fermi level.", "The resistivity times λ is 17.0 × 10⁻¹⁶ Ω m² at 2° from the normal to the bc plane, 17.6 along b and 18.1 at 2° from c, with a harmonic mean of 17.6.", "A check of the slopes at some points suggests that the interpolation makes the plasma frequency about 3% too low."]}, "run_times": {"this_property": ["r²SCAN+rVV10 single point with band energies, 18 runs (12 atoms, 5×5×5 k-mesh): from 21 s (bands at 64 k-points) to 2.2 min (bands at 1,456 k-points) on 16 vCPUs (AMD EPYC), summing to 23 min.", "BoltzTraP2, band interpolation and Boltzmann transport, 4 runs (12 atoms, 7 bands): from 4 s (64 irreducible k-points) to 11 s (1,233 irreducible k-points) on 4 vCPUs (AMD EPYC), summing to 25 s.", "BoltzTraP2, band interpolation and Boltzmann transport, 2 runs (12 atoms, 7 bands): 27 s (3,274 irreducible k-points) and 3.4 min (8,740 irreducible k-points) on 32 vCPUs (AMD EPYC).", "Together these used 8.2 vCPU-hours."]}}